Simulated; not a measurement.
{"material": "amorphous Si₁₁Te₅₇S₃₂", "nominal_atomic_percent": {"S": 32.0, "Si": 11.0, "Te": 57.0}, "how_its_cells_were_made": "A learned potential (a NEP) cooled 6 melts of about 100 atoms (starting temperature 1200 K) at 0.7 K/ps, under 0.3 GPa, and another, PET-MAD, annealed them. VASP, in r²SCAN+rVV10 without spin, then relaxed each glass's atoms and volume at 0 K. The melts were cooled under a load, which was chosen to bring six trial glasses near their measured densities. So fast a quench leaves more disorder than a real glass has, and the composition may really crystallise or unmix.", "caution": "Some of these results are doubtful; see the notes after them.", "cell": "Number 2 of 6. One cell's values scatter about the glass's.", "atoms_in_the_cell": {"S": 32, "Si": 11, "Te": 57}, "structure": {"method": "A learned potential's quench, last relaxed in r²SCAN+rVV10 by our DFT code.", "cubic_cell_side_angstrom": 14.722, "positions_angstrom": {"S": [[13.26, 13.21, 0.4], [1.13, 2.1, 7.26], [2.94, 13.95, 2.78], [12.08, 1.0, 2.3], [1.64, 5.47, 2.48], [0.19, 4.0, 10.26], [12.21, 11.34, 3.32], [12.21, 5.23, 12.1], [11.02, 12.01, 12.22], [7.74, 6.03, 11.83], [14.34, 13.17, 11.43], [9.96, 8.6, 12.48], [13.32, 9.73, 12.11], [2.41, 3.62, 12.97], [13.96, 2.0, 12.59], [10.08, 13.02, 1.05], [11.04, 0.88, 13.59], [13.26, 0.36, 8.69], [9.08, 8.59, 2.19], [1.94, 1.02, 10.56], [0.95, 13.1, 7.92], [2.01, 0.28, 14.08], [11.59, 13.0, 6.31], [4.06, 2.52, 1.1], [11.7, 9.9, 0.41], [11.57, 2.59, 10.13], [14.38, 0.11, 5.17], [2.39, 2.33, 4.03], [14.09, 3.47, 4.26], [12.82, 11.48, 9.12], [0.43, 2.63, 1.03], [5.4, 7.68, 1.53]], "Si": [[11.87, 11.82, 1.3], [1.05, 2.62, 11.67], [11.37, 10.02, 13.0], [13.1, 3.5, 11.31], [0.09, 0.24, 7.25], [12.87, 11.6, 11.26], [2.3, 2.32, 14.72], [0.64, 2.03, 5.18], [1.03, 3.51, 2.88], [11.57, 14.52, 0.64], [14.04, 13.21, 9.33]], "Te": [[6.89, 8.77, 3.17], [12.27, 7.23, 7.41], [8.72, 4.81, 6.65], [4.51, 5.07, 1.44], [1.05, 10.72, 14.52], [10.12, 13.47, 8.14], [3.95, 3.85, 8.02], [14.02, 6.74, 14.04], [9.69, 1.33, 7.29], [9.42, 9.68, 9.0], [8.23, 11.21, 5.46], [5.34, 8.63, 10.78], [7.73, 0.08, 11.43], [4.08, 11.54, 6.39], [3.31, 10.06, 3.09], [6.74, 14.64, 1.8], [6.8, 13.12, 8.73], [7.12, 4.58, 0.56], [1.68, 10.08, 10.37], [11.04, 7.64, 9.95], [4.18, 14.29, 13.36], [5.49, 3.74, 4.37], [1.8, 12.24, 4.04], [6.9, 7.07, 14.05], [3.72, 11.05, 0.55], [7.95, 10.58, 14.24], [4.2, 11.04, 11.52], [1.5, 6.39, 8.44], [1.2, 8.12, 0.61], [6.25, 10.12, 7.67], [5.66, 2.15, 6.67], [10.18, 2.59, 2.62], [4.33, 1.04, 10.94], [10.28, 12.96, 4.23], [6.73, 11.78, 1.76], [6.13, 4.24, 11.49], [5.34, 7.57, 6.53], [5.67, 5.81, 8.89], [14.45, 7.89, 4.2], [11.43, 4.73, 6.49], [8.4, 0.58, 4.92], [1.46, 7.49, 11.1], [5.09, 14.22, 3.93], [2.18, 6.59, 4.82], [4.12, 13.48, 8.51], [2.46, 8.57, 7.1], [8.01, 4.92, 3.88], [10.47, 7.24, 3.72], [14.69, 9.93, 5.96], [10.86, 4.25, 0.49], [7.8, 2.63, 9.76], [9.93, 4.17, 11.06], [10.18, 9.25, 6.29], [8.64, 1.19, 13.84], [12.35, 6.18, 1.75], [7.12, 11.84, 11.91], [4.14, 7.11, 12.74]]}}, "density": {"method": "The volume that VASP's r²SCAN+rVV10 gave after the learned potential's quench.", "known_error": "It was about 4% under the measured density in 32 chalcogenide glasses and films.", "g_per_cm3": 4.48}, "thermal_conductivity": {"method": "Calculated by the harmonic theory of Allen and Feldman, in r²SCAN+rVV10 without spin, by our plane-wave PAW DFT code. That relaxed the cell's atoms again at its volume, to 0.003 eV/Å, and found its force constants by perturbation theory, at 300 eV and Γ. They were interpolated to 4×4×4 wavevectors. The long-ranged forces of the Born charges are left out in this cell, where the filled and empty levels at that k-point, which may be a defect's, lie within 0.5 eV, and the levels there are smeared by 0.05 eV. A mode's diffusivity sums its couplings to the others by the heat flux, and we gave that sum's delta function a Gaussian's standard deviation of 0.38 meV, which is four spacings of the lower half of the modes. The modes have Bose–Einstein statistics, and the structure is frozen at every temperature. Anharmonicity, the long free paths of sound waves, any electrons' heat and a film's interfaces are left out.", "known_error": "It usually reads low, and it failed its check on changes. For about 35 chalcogenide glasses and films at room temperature, it gave a median of about 0.75 of the measured value, and 0.6 to 1.15 for eight in ten. Most bulk selenides read about 0.7, as did Ge₂Sb₂Te₅, the best-measured film, while one laboratory's films and two Te-rich glasses mostly read high. It followed the changes among bulk Ge–Ga–Se glasses, but among like tellurides it did worse than assuming none. Other temperatures are unchecked, and many such glasses soften or crystallise below 600 K.", "at_300_k_w_per_m_k": 0.139, "along_x_y_and_z_at_300_k_w_per_m_k": [0.12, 0.124, 0.173], "by_temperature_w_per_m_k": {"100 K": 0.126, "150 K": 0.133, "200 K": 0.136, "250 K": 0.138, "300 K": 0.139, "400 K": 0.14, "500 K": 0.14, "600 K": 0.141}}, "notes_on_the_results": {"caution": ["Some or all of this glass's cells have partly unmixed, into domains about as wide as a cell. So the values can depend on the cell's size, and needn't be a uniform glass's. "]}, "run_times": ["r²SCAN+rVV10 relaxation, perturbation theory and Allen–Feldman sums in our DFT code (100 atoms): 902 s on 16 vCPUs (AMD EPYC)."]}